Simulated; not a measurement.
{"formula": "Ca2AgCoF8", "space_group": "Cmmm", "property": "magnetocrystalline anisotropy and orbital moments", "method": {"name": "r²SCAN with spin–orbit coupling, by second variation with a local stand-in for r²SCAN's exchange–correlation kernel in the spins' response", "program": "dft", "known_error": "On 20 ferromagnetic metals in our tests, given their measured structures and orders, it had the measured easy direction for 15 and the anisotropy constant within a factor of two for 10, but another order can reverse its sign."}, "notes": ["These values belong to the calculated collinear order, which may well not be the real one, and another order would have others.", "The finest k-mesh has 1,728 points, with 103 empty bands and a smearing of 0.1 eV.", "An element's sites are numbered as they come in the structure.", "The remaining notes are on the crystal's structure and ground state.", "r²SCAN+U can choose the wrong magnetic order, or give one to a crystal that really has none."], "caution": "The crystal's structure or ground state is in some doubt; see the notes after the results.", "values": {"anisotropy_constant_MJ_per_m3": null}, "structure": {"cell": {"a": 6.942, "b": 7.083, "c": 7.07}, "sites": [["Ag", "2a", 0, 0, 0], ["Ca", "4l", 0, 0.5, 0.2572], ["Co", "2d", 0, 0, 0.5], ["F", "4g", 0.3076, 0, 0], ["F", "4h", 0.2882, 0, 0.5], ["F", "8n", 0, 0.1851, 0.2925]], "relaxed_in": "r²SCAN+U (U = 2.3 eV on Co)", "starting_structure": "a calculated one from the Alexandria database"}, "ground_state": {"method": "r²SCAN+U", "program": "dft", "energy_above_hull_meV_per_atom": 58, "magnetic_order": "ferromagnetic", "kind_of_order_is_decided_in_this_method": false}, "notes_on_the_results": {"notes": ["None of the figures below is given as a value, since it is an oxide or a halide that comes out as a metal, which is often false and then spoils the anisotropy.", "Spin–orbit coupling is added to the collinear state by second variation. In r²SCAN the spin moments within atomic spheres are Ag 0.28, Co 2.95, F1 0.04, F2 0.06, F3 0.09 μB. This calculation leaves out the U, so its moments and gap differ from the ground state's. The net spin moment gives μ₀M = 0.27 T.", "The easiest direction comes out as b. Spins along c cost 0.168 meV per magnetic atom more, and along a, the hardest, 0.304. The barrier between the first two is K = 0.155 MJ/m³, to within about 0.003 from the k-points and their smearing.", "Orbital moments within atomic spheres, in second variation, with the spins along b and then along c, and positive where parallel to the atom's spin: Ag 0.114 and 0.082; Co 0.079 and 0.085; F1 −0.003 and −0.003 μB.", "The remaining notes are on the crystal's structure and ground state.", "The magnetic order is undecided, since the lowest states are too close to rank with confidence.", "The crystal comes out as a metal with its U, which suits insulators: a U favours moments, and an order of charges or orbitals that would open a gap can be missed."]}, "run_times": {"this_property": ["r²SCAN single point with force-theorem magnetic anisotropy, 2 runs (12 atoms, 216 k-points, spin-polarised): 40 s and 93 s (1,728-point k-mesh for the non-self-consistent bands) on 16 vCPUs (AMD EPYC).", "pymatgen, Ewald sums of magnetic dipoles: 1 s on 4 vCPUs (AMD EPYC).", "Together these used 36 vCPU-minutes."]}}